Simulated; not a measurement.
{"formula": "CdZn3Te4", "space_group": "P-43m", "property": "barrier to an ion's migration", "of": {"ion": "Zn", "charge": 2, "mechanism": "vacancy", "path": "the easiest"}, "method": {"name": "r²SCAN+rVV10 in a supercell, on paths from nudged elastic bands in the learned potential PET-MAD", "program": "The DFT code, with UPET 0.3.1 and ASE 3.30 for the paths", "known_error": "For doubly charged ions in crystals without moments we have compared only four barriers with measurements, which plain r²SCAN missed by 0.1 to 0.3 eV, three of them too low."}, "notes": ["The barrier is the least energy, above the lowest form of one isolated vacancy, at which the hops that were found join into an endless path. The energy to make the vacancy, its binding to other defects, and zero-point motion are left out.", "The supercell has 64 atoms and repeats every 12.4 Å, with the crystal's lattice held. The vacancy is made by removing Zn²⁺, against a uniform background charge, so no polaron goes with it.", "The potential's own values and the size corrections come from structures that the learned potential PET-MAD relaxed and DFT didn't. The potential was trained on r²SCAN, and has no notion of charge.", "Each energy has its own size correction, for the strain between the defect and its periodic copies, which the potential finds in a cell of 256 atoms. By a sum over point charges, the charge's interaction with its copies makes the barrier too high by about 0.4 eV divided by the static permittivity, which wasn't calculated.", "Fixed settings of the search for hops, unless a run says otherwise: BFGS relaxes the defect's forms to 0.015 eV/Å or for 150 steps, whichever comes first. A band starts with 5 to 9 images between its ends, and has springs of 1 eV/Å² and the improved tangent. FIRE moves it to 0.3 eV/Å or for 25 steps, and then, with its top image climbing and looser limits for the others, to 0.04 eV/Å or for 80 steps. A band that passes a resting place is split there. A top image that hasn't settled is then moved on its own, by BFGS. A hop is given up if its ends relax to other places, if over 0.12 eV/Å is left on its top image, or if an atom jumps over 2.2 Å between images. In a larger cell BFGS relaxes each form and saddle to 0.01 eV/Å or for 110 steps, with a saddle kept from moving along its band. Any band still running 120 minutes into the search is stopped, and so is any relaxation at 180 minutes.", "Fixed settings of DFT's correction of a hop: it takes up to 10 quasi-Newton steps, which start from the potential's force constants and move no atom over 0.2 Å. They end once the next is predicted to change the energy by under 0.02 eV, or 0.06 after the last that is allowed, and that change is added. A saddle whose first forces reach 0.15 eV/Å (rms) is also tested by a step off it, if any step is left.", "The values leave out spin–orbit coupling.", "The remaining notes are on the crystal's structure and ground state.", "The gap in r²SCAN+rVV10 is typically 20 to 30% too narrow, by our tests.", "With spin–orbit coupling a gap in r²SCAN+rVV10 is usually too narrow, so it needn't be nearer the real one than the gap without."], "caution": "Some of these results are doubtful; see the notes after them.", "structure": {"cell": {"a": 6.192}, "sites": [["Cd", "1a", 0, 0, 0], ["Zn", "3c", 0, 0.5, 0.5], ["Te", "4e", 0.2598, 0.2598, 0.2598]], "relaxed_in": "r²SCAN+rVV10", "starting_structure": "an ordered model of a disordered alloy, made by putting other elements into a structure from the Materials Project or the Crystallography Open Database and relaxing it with the learned potential PET-OMat"}, "values": {"barrier_eV": 1.28, "path_crosses_the_crystal": "in all three directions", "hops_calculated_in_DFT": [{"between": "two Zn sites", "length_Å": 4.38, "direction": "along ⟨110⟩", "saddle_above_the_lowest_form_eV": 1.28}], "neighbours_of_the_moving_ion": {"at_the_limiting_saddle": "3 Te at 2.48 to 2.68 Å and 1 Zn at 3.24 Å", "nearest_other_atom_there": "Te at 3.67 Å", "nearest_Te_there_had_they_not_moved": "2.13 to 2.75 Å", "nearest_Te_when_it_is_on_its_lattice_site": "4 at 2.65 Å"}, "size_correction_in_the_barrier_eV": 0.01, "by_the_learned_potential_alone": {"barrier_eV": 1.34, "energies_along_the_limiting_hop_without_size_correction_eV": [0.0, 0.16, 0.6, 1.17, 1.33, 1.29, 1.22, 0.99, 0.58, 0.19, 0.0], "limiting_hop_bows_by_Å": 1.0}}, "ground_state": {"method": "r²SCAN+rVV10", "program": "dft", "energy_above_hull_meV_per_atom": 11, "magnetic_order": "none"}, "notes_on_the_results": {"notes": ["On the potential's vacancy and saddle, r²SCAN+rVV10 found forces of 0.06 eV/Å (rms). Relaxing them in r²SCAN+rVV10 moved atoms by up to 0.07 Å. That took 1 step for the vacancy and 1 step for the saddle.", "In the supercell the potential has 1.33 eV for the saddle that limits its own easiest path, and on the same structures, with no atom moved, a second potential, PET-OMat, has 1.24 eV.", "The search follows a limited number of forms and hops, and can miss a lower path. Of 3 candidate hops, 2 were followed to a saddle."]}, "run_times": {"this_property": ["The learned potential PET-MAD, relaxations and nudged elastic bands for a vacancy's hops (63 atoms, at least 2 paths, minima and saddles relaxed again with 255 atoms): 2.7 min on 16 vCPUs (AMD EPYC).", "The learned potential PET-MAD, finite-difference Hessian to precondition DFT's steps, 2 runs (63 atoms): 55 to 57 s each on 4 vCPUs (AMD EPYC).", "r²SCAN+rVV10 single point, 4 runs (63 atoms, 1 k-point, charged cell): 16 to 19 s each on 16 vCPUs (AMD EPYC), summing to 71 s.", "Together these used 69 vCPU-minutes."]}}